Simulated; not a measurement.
{"formula": "MnFe14Ga", "space_group": "Cmmm", "property": "orbital make-up of the electronic states", "method": {"name": "r²SCAN, with Löwdin's projections of the states", "program": "our DFT code", "known_error": "In our tests on 61 crystals, our DFT code and VASP agreed within 0.05 eV on a centre and 1 point on a share nine times in ten, but another choice of orbitals often changes a share by 10 to 60% of itself, and typically moves a centre by 0.1 eV, or by 0.3 for an early metal's d and 0.7 for a metal's p."}, "notes": ["Our DFT code projects the states on free atoms' orbitals, made orthogonal by Löwdin's method, and our own script averages over energy, so counts and shares are approximate.", "A shell's centre is the mean energy of the middle 80% of its filled states, over all its element's atoms, and its marks are the means around their 10% and 90% points. Its count includes its share of the bonds, so a formally empty shell has one too.", "Energies are from the Fermi level, and states are counted down to −12 eV, or −17 for Ga 4s and Ga 4p. A shell may have gaps between its marks, so its centre is a mean and needn't be a level. Weight in a distant band can pull a mark far out, and the centre too.", "Densities of states are of both spins, and are converged to about 5%, except beside narrow peaks and in dips. Those at the Fermi level are averaged over about 0.1 eV, so beside a steep edge they take in its tail.", "The rest of the states lies in shells that aren't named, such as most elements' outer s, or in no orbital, as between the atoms. Most metals' empty p shells aren't projected on, so their neighbours' counts and shares take in part of that weight.", "The remaining notes are on the crystal's structure and ground state.", "r²SCAN puts the magnetic metals Cr, Fe and Co too low in energy beside many of their compounds, so one that has been made can seem unstable, most of all where that element is among its competing phases.", "r²SCAN can give a metal moments that are too large, or that the real one lacks, and can choose the wrong order."], "values": {"filled_shells": {"Mn 3d": {"electrons_per_atom": 5.8, "centre_eV": -1.83, "lower_mark_eV": -4.1, "upper_mark_eV": -0.5}, "Fe 3d": {"electrons_per_atom": 6.8, "centre_eV": -2.33, "lower_mark_eV": -4.4, "upper_mark_eV": -0.7}, "Ga 4s": {"electrons_per_atom": 1.3, "centre_eV": -7.6, "lower_mark_eV": -9.3, "upper_mark_eV": -2.9}, "Ga 4p": {"electrons_per_atom": 2.9, "centre_eV": -3.78, "lower_mark_eV": -6.2, "upper_mark_eV": -1.0}}, "states_at_the_fermi_level_per_eV_per_atom": 0.71, "mean_states_per_eV_per_atom_in_ranges_from_the_fermi_level": {"−1.5 to 0 eV": 1.46, "−0.3 to 0 eV": 0.79, "0 to 0.3 eV": 0.57, "0 to 1.5 eV": 0.49}, "shares_at_the_fermi_level_percent": {"Fe 3d": 78, "Mn 3d": 8, "Ga 4p": 2, "Ga 4s": 1, "the rest": 11}, "states_at_the_fermi_level_per_eV_per_atom_of_its_element": {"Mn 3d": 0.95, "Fe 3d": 0.64, "Ga 4s": 0.06, "Ga 4p": 0.23}}, "structure": {"cell": {"a": 5.783, "b": 8.156, "c": 8.11}, "sites": [["Mn", "2a", 0, 0, 0], ["Fe", "2c", 0.5, 0, 0.5], ["Fe", "2d", 0, 0, 0.5], ["Fe", "4e", 0.25, 0.25, 0], ["Fe", "4f", 0.25, 0.25, 0.5], ["Fe", "8n", 0, 0.2484, 0.2476], ["Fe", "8o", 0.2501, 0, 0.2579], ["Ga", "2b", 0.5, 0, 0]], "relaxed_in": "r²SCAN", "starting_structure": "a calculated one from the Alexandria database"}, "ground_state": {"method": "r²SCAN", "program": "our DFT code", "energy_above_hull_meV_per_atom": 37, "magnetic_order": "ferromagnetic"}, "notes_on_the_results": {"notes": ["Within 1.5 eV of the Fermi level the density of states, per eV and atom and averaged over about 0.1 eV, is highest (1.93) at the lower end of that range. Within 1.5 eV of the Fermi level it is lowest (0.37) at +0.70 eV."]}, "run_times": {"this_property": ["Our DFT code, r²SCAN single point with density of states (16 atoms, 320 k-points, 1,568-point k-mesh for the density of states, spin-polarised): 2.3 min on 16 vCPUs (AMD EPYC)."]}}